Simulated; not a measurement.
{"material": "AlN with B on 16.7% of the cation sites, with the dopants filling adjacent basal planes in turn, stress-free", "wanted": "its permittivity, stiffness and piezoelectric constants", "series": ["AlN with 8 B on cation sites, in a cell of 48 formula units, stress-free: the dopants' arrangement changes", "AlN with 8 X on cation sites, in a cell of 48 formula units, with the dopants filling adjacent basal planes in turn, stress-free: the element X changes", "AlN with n B on cation sites, in a cell of 48 formula units, with the dopants filling adjacent basal planes in turn, stress-free: the number n changes"], "method": "Plane-wave PAW DFT in our DFT code, at 0 K, in a neutral periodic cell of 48 formula units, Al40B8N48, with a smooth cutoff centred at 570 eV (510 in HSE06). Structures were searched with the learned potential PET-MAD, and relaxed on the forces of r²SCAN+rVV10. The cell's a and c are relaxed, and it keeps its hexagonal shape. Values in r²SCAN, PBEsol, LDA and HSE06 are each relaxed again in that functional, on its own lattice. Gaps are between the last filled and the first empty level on four k-points that include Γ, after a search for lower electronic states. Optical permittivities and Born charges are by perturbation theory, on k-points that our DFT code refines. The ions' harmonic response, the stiffness and the Berry phases are by finite differences on the k-point (¼, ¼, ¼), and in HSE06 on those four points.", "definitions": "Permittivities are relative and at fixed strain, stiffnesses are at fixed field, and piezoelectric constants are the proper ones. All are those of one domain, with no part from moving walls, hopping defects or a change of phase. Axis 3 is c, from a cation to the anion that it bonds along c, and the tensors are averaged about it. d33f = e33/C33 and e31f = e31 − e33·C13/C33 are a clamped film's, kt² = e33²/(e33² + ε₀·ε33·C33), and the sound speed is the longitudinal one at open circuit. The effective polar frequency is that at which one vibration with all the Born charges' strength would give the ions' part of the permittivity. The shifts are means along axis 3, for a field or a strain along it, and linearity is tested only there. Coordinations are Hoppe's effective ones.", "known_errors": ["Mean errors of r²SCAN+rVV10 against measurements at room temperature, with marks that were set beforehand: undoped wurtzites' stiffness, 5% on 15 values (mark 10%); undoped wurtzites' piezoelectric constants, 17% on 6 values (mark 20%); undoped wurtzites' static permittivity, 8% on 5 values (mark 15%); AlScN's stiffness, 5% on 14 values (mark 10%) and 8% on 6 changes with doping (mark 50%); AlScN's piezoelectric constants e, 10% on 11 values (mark 20%) and 22% on 2 changes with doping (mark 50%); AlScN's piezoelectric constants d, 13% on 7 values (mark 30%); d33 in wurtzite alloys other than AlScN, 57% on 4 values (mark 30%), which misses; their gain in d33, 37% on 6 changes with doping (mark 50%); AlN alloys' coupling, 36% on 7 values (mark 30%) and 65% on 2 changes with doping (mark 50%), which misses; AlN alloys' sound speed, 6% on 5 values (mark 7%) and 20% on 3 changes with doping (mark 50%); AlN alloys' static permittivity, 19% on 8 values (mark 20%); wurtzites' optical permittivity, 12% on 11 values (mark 10%) and 37% on 5 changes with doping (mark 50%), which misses.", "For AlN and its alloys alone, the sizes were off by these amounts: static permittivity −35 to +15% (9 values); constants e −13 to +24% (14 values); constants d −22 to +28% (9 values); coupling −4 to +94% (7 values); stiffness −16 to +14% (19 values); optical permittivity −6 to −3% (3 values).", "Most alloys' measured values are films' or resonators', and laboratories differ by up to about half, so that error may not all be the method's. Strained films, GaN's piezoelectric constants and hosts other than AlN, GaN and ZnO weren't checked against measurements.", "Against denser k-meshes, in three alloys, the semilocal permittivities, stiffnesses and e33 moved by 0.2% at most, and the shears' e by under 2%.", "In 8 polar cells VASP, along our DFT code's patterns of shifts, differed on average by 12.6% in the ions' part of ε33, 1.2% in e33 and 0.3% in C33.", "In 12 nitride alloys, the standard deviation between two or three quasi-random arrangements was 0 to 8% in e33, 1 to 12% in d33f and 0 to 5% in ε33."], "phases": {"wurtzite": {"static_permittivity_33": {"r²SCAN+rVV10": 9.44, "r²SCAN": 9.46, "PBEsol": 10.14, "LDA": 9.88, "HSE06": 9.4}, "static_permittivity_11": {"r²SCAN+rVV10": 8.51, "r²SCAN": 8.51, "PBEsol": 9.06, "LDA": 8.9, "HSE06": 8.35}, "optical_permittivity_33": {"r²SCAN+rVV10": 4.43, "r²SCAN": 4.42, "PBEsol": 4.83, "LDA": 4.74, "HSE06": 4.34}, "optical_permittivity_11": {"r²SCAN+rVV10": 4.31, "r²SCAN": 4.29, "PBEsol": 4.68, "LDA": 4.61, "HSE06": 4.21}, "e33_C_per_m2": {"r²SCAN+rVV10": 1.59, "r²SCAN": 1.55, "PBEsol": 1.69, "LDA": 1.74, "HSE06": 1.63}, "e31_C_per_m2": {"r²SCAN+rVV10": -0.41, "r²SCAN": -0.4, "PBEsol": -0.43, "LDA": -0.44, "HSE06": -0.43}, "e15_C_per_m2": {"r²SCAN+rVV10": -0.32, "r²SCAN": -0.3, "PBEsol": -0.37, "LDA": -0.38, "HSE06": -0.34}, "d33_pm_per_V": {"r²SCAN+rVV10": 5.1, "r²SCAN": 5.0, "PBEsol": 6.0, "LDA": 5.9, "HSE06": 5.3}, "d31_pm_per_V": {"r²SCAN+rVV10": -2.0, "r²SCAN": -1.9, "PBEsol": -2.3, "LDA": -2.3, "HSE06": -2.1}, "d15_pm_per_V": {"r²SCAN+rVV10": -2.7, "r²SCAN": -2.5, "PBEsol": -3.4, "LDA": -3.4, "HSE06": -2.9}, "d33f_pm_per_V": {"r²SCAN+rVV10": 3.99, "r²SCAN": 3.91, "PBEsol": 4.57, "LDA": 4.5, "HSE06": 4.13}, "e31f_C_per_m2": {"r²SCAN+rVV10": -0.86, "r²SCAN": -0.83, "PBEsol": -0.94, "LDA": -0.96, "HSE06": -0.89}, "thickness_coupling_kt2_percent": {"r²SCAN+rVV10": 7.1, "r²SCAN": 6.8, "PBEsol": 7.9, "LDA": 8.2, "HSE06": 7.5}, "C33_GPa": {"r²SCAN+rVV10": 399, "r²SCAN": 398, "PBEsol": 369, "LDA": 387, "HSE06": 396}, "C11_GPa": {"r²SCAN+rVV10": 375, "r²SCAN": 374, "PBEsol": 345, "LDA": 359, "HSE06": 375}, "C12_GPa": {"r²SCAN+rVV10": 126, "r²SCAN": 124, "PBEsol": 120, "LDA": 125, "HSE06": 127}, "C13_GPa": {"r²SCAN+rVV10": 112, "r²SCAN": 110, "PBEsol": 110, "LDA": 116, "HSE06": 114}, "C44_GPa": {"r²SCAN+rVV10": 120, "r²SCAN": 120, "PBEsol": 108, "LDA": 113, "HSE06": 120}, "sound_speed_along_c_km_per_s": {"r²SCAN+rVV10": 11.56, "r²SCAN": 11.54, "PBEsol": 11.2, "LDA": 11.35, "HSE06": 11.53}, "gap_eV": {"r²SCAN+rVV10": 3.88, "r²SCAN": 3.87, "PBEsol": 3.27, "LDA": 3.29, "HSE06": 4.63}, "lattice_constants_A": {"r²SCAN+rVV10": [3.077, 4.82], "r²SCAN": [3.082, 4.825], "PBEsol": [3.085, 4.829], "LDA": [3.06, 4.794], "HSE06": [3.079, 4.813]}, "what_explains_them_in_r²SCAN+rVV10": {"c_over_a": 1.566, "mean_u": 0.375, "least_and_most_buckling_of_a_column_A": [0.51, 0.77], "volume_per_cation_site_A3": 19.77, "density_g_per_cm3": 3.217, "by_element": {"Al": {"coordination": 4.0, "bond_A": 1.882, "bader_charge_e": 2.5, "born_charge_11_33_e": [2.56, 2.77], "shift_against_N_pm_per_MV_per_cm": 0.22, "shift_against_N_pm_per_percent_of_strain": 1.01}, "B": {"coordination": 3.0, "bond_A": 1.513, "bader_charge_e": 2.25, "born_charge_11_33_e": [2.17, 2.22], "shift_against_N_pm_per_MV_per_cm": 0.12, "shift_against_N_pm_per_percent_of_strain": 0.47}, "N": {"coordination": 3.3, "bond_A": 1.769, "bader_charge_e": -2.46, "born_charge_11_33_e": [-2.49, -2.68]}}, "largest_shear_stress_that_the_held_shape_leaves_GPa": 2.0, "effective_polar_frequency_11_33_per_cm": [660, 644], "ions'_part_of_the_permittivity_33": {"linear": 5.01, "between fields of ±1 MV/cm": 5.0}, "with_the_ions_clamped": {"e33_C_per_m2": -0.47, "C33_GPa": 516}, "ions'_part_of_e33_C_per_m2": {"linear": 2.06, "between strains of ±0.5%": 2.07}}}}, "changes": {"from": "AlN with B on 16.7% of the cation sites, stress-free", "the wurtzite phase's static permittivity along c": {"r²SCAN+rVV10": -0.61, "r²SCAN": -0.66, "PBEsol": -0.36, "LDA": -0.29, "HSE06": -0.44, "methods_agree_on_the_sign": "yes"}, "the wurtzite phase's e33, in C/m²": {"r²SCAN+rVV10": 0.41, "r²SCAN": 0.44, "PBEsol": 0.32, "LDA": 0.29, "HSE06": 0.34, "methods_agree_on_the_sign": "yes"}, "the wurtzite phase's d33 with its plane clamped, in pm/V": {"r²SCAN+rVV10": 1.07, "r²SCAN": 1.15, "PBEsol": 0.96, "LDA": 0.86, "HSE06": 0.96, "methods_agree_on_the_sign": "yes"}, "the wurtzite phase's thickness coupling kt², in %": {"r²SCAN+rVV10": 3.4, "r²SCAN": 3.5, "PBEsol": 2.8, "LDA": 2.7, "HSE06": 3.0, "methods_agree_on_the_sign": "yes"}, "the wurtzite phase's C33, in GPa": {"r²SCAN+rVV10": -5, "r²SCAN": -3, "PBEsol": -11, "LDA": -12, "HSE06": -11, "methods_agree_on_the_sign": "yes"}}, "r²SCAN+rVV10_structure_of_the_wurtzite_phase": {"cell_A": [[9.232, 0.0, 0.0], [0.0, 10.661, 0.0], [0.0, 0.0, 9.641]], "fractional_positions": {"Al": "0.9930 0.0016 0.9988; 0.1640 0.2479 0.9992; 0.9991 0.1657 0.2511; 0.1700 0.4147 0.2455; 0.0009 0.9973 0.4990; 0.1687 0.2517 0.5040; 0.9968 0.1677 0.7487; 0.1704 0.4245 0.7558; 0.9984 0.6702 0.2224; 0.1657 0.9138 0.2344; 0.0006 0.5033 0.4972; 0.1684 0.7499 0.4944; 0.0124 0.6651 0.7629; 0.1737 0.9213 0.7592; 0.3307 0.1667 0.2466; 0.5059 0.4110 0.2319; 0.3345 0.9986 0.4984; 0.5008 0.2514 0.5013; 0.3397 0.1638 0.7576; 0.4966 0.4247 0.7557; 0.3379 0.6629 0.2327; 0.4955 0.9207 0.2348; 0.3362 0.5027 0.4968; 0.5014 0.7517 0.4956; 0.3375 0.6762 0.7613; 0.5039 0.9149 0.7621; 0.8181 0.2469 0.9987; 0.6687 0.1622 0.2420; 0.8393 0.4196 0.2297; 0.6650 0.9989 0.4979; 0.8316 0.2520 0.4953; 0.6610 0.1640 0.7555; 0.8293 0.4172 0.7530; 0.6649 0.5111 0.9945; 0.6636 0.6717 0.2322; 0.8308 0.9175 0.2410; 0.6677 0.5026 0.4891; 0.8373 0.7495 0.4945; 0.6761 0.6716 0.7519; 0.8308 0.9133 0.7535", "B": "0.0735 0.5189 0.0174; 0.1968 0.7164 0.0146; 0.2963 0.0235 0.0168; 0.4997 0.1887 0.0208; 0.3425 0.4633 0.0159; 0.4616 0.7933 0.0167; 0.6547 0.9851 0.0108; 0.7881 0.7727 0.0107", "N": "0.9974 0.0003 0.1911; 0.1650 0.2487 0.1913; 0.0020 0.1669 0.4458; 0.1684 0.4182 0.4382; 0.0001 0.9983 0.6962; 0.1712 0.2523 0.7034; 0.9902 0.1704 0.9423; 0.1875 0.4241 0.9576; 0.0146 0.5014 0.1617; 0.1729 0.7472 0.1670; 0.0017 0.6678 0.4218; 0.1688 0.9161 0.4312; 0.0002 0.5001 0.6928; 0.1706 0.7554 0.6897; 0.0765 0.6420 0.9493; 0.1800 0.9596 0.9478; 0.3266 0.0047 0.1709; 0.5007 0.2385 0.1665; 0.3345 0.1671 0.4395; 0.4996 0.4143 0.4292; 0.3404 0.0002 0.6917; 0.4994 0.2550 0.6967; 0.3512 0.1536 0.9586; 0.4759 0.4510 0.9456; 0.3366 0.4929 0.1699; 0.4949 0.7566 0.1668; 0.3362 0.6666 0.4274; 0.4986 0.9180 0.4291; 0.3321 0.5091 0.6904; 0.5059 0.7518 0.6902; 0.3383 0.7255 0.9509; 0.5238 0.9076 0.9571; 0.6646 0.9969 0.1731; 0.8329 0.2485 0.1916; 0.6641 0.1656 0.4355; 0.8378 0.4193 0.4297; 0.6665 0.9990 0.6913; 0.8279 0.2484 0.6902; 0.6407 0.1412 0.9561; 0.8058 0.4049 0.9383; 0.6681 0.5032 0.1877; 0.8292 0.7556 0.1639; 0.6676 0.6714 0.4285; 0.8320 0.9168 0.4352; 0.6647 0.5045 0.6863; 0.8460 0.7490 0.6891; 0.7097 0.6765 0.9422; 0.8129 0.9100 0.9534"}}, "run_times": ["one phase's search with PET-MAD, and its r²SCAN+rVV10 relaxations in our DFT code, 2 runs (96 atoms): 166 to 490 s each on 8 vCPUs (AMD EPYC).", "r²SCAN+rVV10 relaxations and responses to fields and strains, for 1 phase, in our DFT code (96 atoms): 1,549 s on 16 vCPUs (Intel Xeon).", "the phases relaxed again in r²SCAN, in our DFT code, with steps from PET-MAD (96 atoms): 50 s on 8 vCPUs (AMD EPYC).", "r²SCAN relaxations and responses to fields and strains, for 1 phase, in our DFT code (96 atoms): 374 s on 16 vCPUs (AMD EPYC).", "the phases relaxed again in PBEsol, in our DFT code, with steps from PET-MAD (96 atoms): 61 s on 8 vCPUs (AMD EPYC).", "PBEsol relaxations and responses to fields and strains, for 1 phase, in our DFT code (96 atoms): 383 s on 16 vCPUs (AMD EPYC).", "the phases relaxed again in LDA, in our DFT code, with steps from PET-MAD (96 atoms): 40 s on 8 vCPUs (AMD EPYC).", "LDA relaxations and responses to fields and strains, for 1 phase, in our DFT code (96 atoms): 428 s on 16 vCPUs (AMD EPYC).", "HSE06 relaxations and responses to fields and strains, for 1 phase, in our DFT code (96 atoms): 109 s on one H200."]}